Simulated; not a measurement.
{"formula": "ZnGa2SiAs4", "space_group": "I-42m", "property": "point defect", "of": {"defect": "C on As's site"}, "method": {"name": "DD-RSH-CAM supercell at one k-point, with the atoms held where r²SCAN left them after a search in PBEsol, and corrected for its size", "program": "VASP 6.6.1, with our DFT code for the band gap and the permittivities, and pydefect 0.10.1 for the correction", "known_error": "Four deep acceptors' levels were 0.4 to 1.2 eV deeper than measured."}, "notes": ["Charges from +1 to −1 were calculated, in a supercell of 48 atoms whose images lie 10.5 Å apart. There, at one mean-value k-point, away from Γ, VASP relaxed eight defect structures with PBEsol, and then, with r²SCAN, the best at each charge that the defect held. A relaxation stops, often at its first step in the second functional, once it is predicted to gain under 4 meV more in the first or 8 meV in the second, and that gain is counted. One that runs out of steps may have up to 50 meV left. The size correction (after Kumagai and Oba) uses a static permittivity of 13.1.", "Only the nearest neighbours are listed, so longer bonds may be left out.", "A shallow level's depth isn't the hybrid's own, since the model takes its mass and permittivity from the study in r²SCAN.", "The remaining notes are on the crystal's structure and ground state.", "The gap in r²SCAN is typically 20 to 30% too narrow, by our tests."], "caution": "Some of these results are doubtful; see the notes after them.", "structure": {"cell": {"a": 5.637, "c": 11.126}, "sites": [["Zn", "2a", 0, 0, 0], ["Ga", "4d", 0, 0.5, 0.25], ["Si", "2b", 0, 0, 0.5], ["As", "8i", 0.2435, 0.2435, 0.3781]], "relaxed_in": "r²SCAN", "starting_structure": "a calculated one from the Alexandria database"}, "values": {"host_band_gap_eV": 1.79, "stable_charges": [0, -1], "transition_levels": [{"charges": "0/-1", "above_valence_band_eV": 0.02, "below_conduction_band_eV": 1.77, "kind": "shallow acceptor"}]}, "ground_state": {"method": "r²SCAN", "program": "our DFT code", "energy_above_hull_meV_per_atom": 1, "magnetic_order": "none"}, "notes_on_the_results": {"notes": ["VASP then ran DD-RSH-CAM on two of the defect's structures and on the perfect cell, with the atoms held. Those are the states that were stable in r²SCAN or might become so, and the hybrid hasn't tested any other charge. The valence-band top is the perfect cell's highest level, moved by r²SCAN's step from its k-point to the true top, and the gap of 1.8 eV is DD-RSH-CAM's by our DFT code. DD-RSH-CAM's share of exact exchange falls from 100% at short range to 9% at long range, which is the inverse of the crystal's electronic permittivity, and is half way between at 0.4 Å.", "As the Fermi level rises through the gap, the defect's charge goes from 0 to −1. (0/−1) is shallow: no deeper state of its hole was found, and a hydrogen-like model with a calculated band mass of 0.29 free-electron masses binds it by roughly 0.023 eV. No positive state was found to be stable in the gap.", "Counting from the valence-band top, the study from r²SCAN's energies, in HSE06's gap of 1.7 eV, has (0/−1) shallow, about 0.023 eV from the valence-band top by a hydrogen-like model.", "At a charge of −1, it has 1 Si at 1.88 Å, 2 Ga at 2.05 Å and 1 Zn at 2.08 Å, where As had 1 Si at 2.37 Å, 1 Zn at 2.45 Å and 2 Ga at 2.45 Å.", "In DD-RSH-CAM some of the charge is in a band at a charge of 0, so that state is left out.", "These further numbers aren't settled. A state at a charge of 0 isn't counted, since some of the charge is in a band. If it is counted, then by DD-RSH-CAM's own states, at 0 and −1, (0/−1) lies 0.12 eV above the valence-band top. The energy of so spread a hole depends on the cell. At its one k-point, the perfect crystal's highest filled level lies 0.23 eV below the valence-band top, and the hole gains up to 0.17 eV by exchange with itself."]}, "run_times": {"this_property": ["Our DFT code, r²SCAN DFPT permittivity and Born charges with their ground state (8 atoms, 147 k-points, 8×8×8 k-mesh for the density and further k-points of its own for the field's response): 34 s on 16 vCPUs (AMD EPYC).", "Our DFT code, RPA@r²SCAN dielectric matrix at one q-point with its ground state (8 atoms, 4 k-points, 737 empty bands, 150 eV screening cutoff): 16 s on 16 vCPUs (AMD EPYC).", "Our DFT code, DD-RSH-CAM single point (8 atoms, 5×5×5 k-mesh): 48 s on 16 vCPUs (AMD EPYC).", "Our DFT code, DD-RSH-CAM's screened stand-in single point with band energies (8 atoms, 5×5×5 k-mesh, bands at 3 k-points): 87 s on 16 vCPUs (AMD EPYC).", "Our DFT code, r²SCAN single point (8 atoms, 75 k-points): 11 s on 4 vCPUs (AMD EPYC).", "Our DFT code, HSE06 single point with band energies (8 atoms, 5×5×5 k-mesh, bands at 3 k-points): 82 s on 16 vCPUs (AMD EPYC).", "Our DFT code, r²SCAN single point with band energies (8 atoms, 5×5×5 k-mesh, bands at 4 k-points): 11 s on 4 vCPUs (AMD EPYC).", "Our DFT code, r²SCAN DFPT Γ-point phonons, permittivity and Born charges with their ground state (8 atoms, 147 k-points, 8×8×8 k-mesh for the density and further k-points of its own for the field's response): 42 s on 16 vCPUs (AMD EPYC).", "pydefect, finite-size charge corrections, 8 runs: 2 to 9 s each on 4 vCPUs, summing to 35 s.", "Its runs, timed or not, include those on the perfect crystal, and the semilocal search for the defect's structures."]}}